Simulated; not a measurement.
{"formula": "N2O5", "space_group": "P6_3/mmc", "property": "effective masses", "method": {"name": "r²SCAN+rVV10 without spin–orbit coupling or phonons, as the bare bands' conductivity masses, averaged over each edge's carriers at 300 K", "program": "The DFT code and BoltzTraP2 26.3.1"}, "notes": ["A carrier's mass is the harmonic mean over directions.", "The distance to the next band is the least at one k-point, among the states within 0.1 eV of the edge."], "caution": "Some of these results are doubtful; see the notes after them.", "structure": {"cell": {"a": 5.362, "c": 6.357}, "sites": [["N", "2b", 0, 0, 0.25], ["N", "2c", "1/3", "2/3", 0.25], ["O", "4f", "1/3", "2/3", 0.0743], ["O", "6h", 0.8649, 0.7298, 0.25]], "relaxed_in": "r²SCAN+rVV10", "starting_structure": "a measured one from the Crystallography Open Database"}, "values": {"electron_mass_mₑ": 7.7, "electron_masses_by_direction_mₑ": {"in the ab plane": 8.8, "along c": 6.1}, "electron_density_of_states_mass_mₑ": 11, "effective_density_of_conduction_states_at_300_K_per_cm3": 9.3e+20, "conduction_bottom_at": "K", "distance_to_the_next_conduction_band_eV": 0.01, "hole_mass_mₑ": 3.9, "hole_masses_by_direction_mₑ": {"in the ab plane": 2.7, "along c": 26}, "hole_density_of_states_mass_mₑ": 5.1, "effective_density_of_valence_states_at_300_K_per_cm3": 2.9e+20, "valence_top_at": "Γ", "distance_to_the_next_valence_band_eV": 0.0}, "ground_state": {"method": "r²SCAN+rVV10", "program": "dft", "energy_above_hull_meV_per_atom": 32, "magnetic_order": "none"}, "notes_on_the_results": {"notes": ["The gap of these bands, 1.64 eV, is well under HSE06's with spin–orbit coupling, 3.17, so their edges may be other states than the real ones, or have other shapes.", "The remaining notes are on the crystal's structure and ground state.", "In our tests on crystals of molecules, so narrow a gap in r²SCAN+rVV10 was typically 25 to 40% narrower than HSE06's, which may itself be too narrow."], "on_the_method": {"known_error": "We have no test on crystals of molecules or on bands as narrow as its electrons' and holes', whose masses depend strongly on the functional, and whose real carriers often hop as small polarons."}}, "run_times": {"this_property": ["r²SCAN+rVV10 single point with band energies, 2 runs (14 atoms, 100 k-points): 7 s (bands at 40 k-points) and 7 s (bands at 30 k-points) on 4 vCPUs (AMD EPYC).", "r²SCAN+rVV10 single point with band energies, 3 runs (14 atoms, 100 k-points): from 7 s (bands at 125 k-points) to 8 s (bands at 320 k-points) on 16 vCPUs (AMD EPYC), summing to 23 s.", "BoltzTraP2, band interpolation and Boltzmann transport (14 atoms, 6 bands, 155 irreducible k-points): 6 s on 4 vCPUs (AMD EPYC).", "Together these used 7.5 vCPU-minutes."]}}